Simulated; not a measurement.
{"formula": "CuGaAlO4", "space_group": "P4_122", "property": "electric field gradients and quadrupole couplings", "method": {"name": "r²SCAN+U (U = 3 eV on Cu)", "program": "dft", "known_error": "In our tests on 74 crystals, none a known magnet or with a U, 83 quadrupole couplings lay typically 10% from the measured ones, but small ones can be far off, and in four salts with nearly degenerate d orbitals Fe's Mössbauer splittings were mostly 1.6 to 3 times too large."}, "notes": ["The gradients are for atoms at rest. Vzz is the tensor's principal value of largest size. A coupling is the size of eQVzz/h, for the isotope's tabulated quadrupole moment Q (Stone, IAEA, INDC(NDS)-0833, 2021). A site's number counts its element's sites in the structure's order.", "The gradients are those of the magnetic state, whose order, uneven filling of the orbitals or slight distortion can give a site a gradient or an asymmetry that the structure's symmetry forbids. Where it makes a site's atoms differ, the largest is given. An NQR line leaves out the hyperfine field of that order, which would split it.", "The remaining notes are on the crystal's structure and ground state.", "In our tests on ten oxides and oxychlorides of divalent Cu, the gap in r²SCAN with a U missed measured ones by 0.4 eV on average, and was from 1.0 too narrow to 0.4 too wide.", "r²SCAN+U can choose the wrong magnetic order, or give one to a crystal that really has none."], "caution": "Some of these results are doubtful; see the notes after them.", "structure": {"cell": {"a": 5.688, "c": 8.438}, "sites": [["Cu", "4a", 0, 0.2431, 0], ["Ga", "4c", 0.2558, 0.2558, 0.375], ["Al", "4b", 0.5, 0.2457, 0], ["O", "8d", 0.0216, 0.2655, 0.7361], ["O", "8d", 0.2648, 0.4826, 0.9849]], "relaxed_in": "r²SCAN+U (U = 3 eV on Cu)", "starting_structure": "a calculated one from the Open Quantum Materials Database"}, "values": {"sites": {"Cu": {"Vzz_1e21_V_per_m2": -23.5, "asymmetry": 0.08, "Vzz_axis": "along c", "isotope": "63Cu", "quadrupole_coupling_size_MHz": 125, "highest_NQR_line_MHz": 62.5}, "Ga": {"Vzz_1e21_V_per_m2": -2.77, "asymmetry": 0.87, "isotope": "69Ga", "quadrupole_coupling_size_MHz": 11.5, "highest_NQR_line_MHz": 6.41}, "Al": {"Vzz_1e21_V_per_m2": 2.17, "asymmetry": 0.14, "isotope": "27Al", "quadrupole_coupling_size_MHz": 7.7, "highest_NQR_line_MHz": 2.3}, "O1": {"Vzz_1e21_V_per_m2": 7.1, "asymmetry": 0.73, "isotope": "17O", "quadrupole_coupling_size_MHz": 4.39, "highest_NQR_line_MHz": 1.22}, "O2": {"Vzz_1e21_V_per_m2": 5.87, "asymmetry": 0.24, "isotope": "17O", "quadrupole_coupling_size_MHz": 3.63, "highest_NQR_line_MHz": 1.08}}}, "ground_state": {"method": "r²SCAN+U", "program": "dft", "energy_above_hull_meV_per_atom": 10, "magnetic_order": "antiferromagnetic"}, "notes_on_the_results": {"notes": ["Among the atoms of Cu, Vzz lies along 4 different directions.", "By Löwdin's projections, Cu's d orbitals hold 9.28 electrons, and dxy + dx²−y² − (dxz + dyz)/2 − dz² is −0.68, with z along the axis of Vzz. These counts move charge from anions to cations, so they compare only between sites with like neighbours, and to about 0.03 electron. A positive imbalance makes Vzz more positive, but uneven p orbitals, which aren't counted, often outweigh it.", "Where the asymmetry is near 1, Vzz's sign and axis say little.", "The remaining notes are on the crystal's structure and ground state.", "The electrons with a U may settle in several states, and this is the lowest that a search found in this cell."]}, "run_times": {"this_property": ["r²SCAN+U single point with electric field gradients (56 atoms, 96 k-points, spin-polarised): 1.8 min on 16 vCPUs (AMD EPYC).", "r²SCAN+U single point (56 atoms, 96 k-points, spin-polarised): 2.5 min on 16 vCPUs (AMD EPYC).", "Together these used 68 vCPU-minutes."]}}